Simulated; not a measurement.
{"formula": "Cs2AgHgF6", "space_group": "I4/mmm", "property": "effective masses", "method": {"name": "r²SCAN without spin–orbit coupling or phonons, as the bare bands' conductivity masses, averaged over each edge's carriers at 300 K", "program": "The DFT code and BoltzTraP2 26.3.1"}, "notes": ["A carrier's mass is the harmonic mean over directions.", "The distance to the next band is the least at one k-point, among the states within 0.1 eV of the edge.", "The masses are averaged over magnetic domains.", "Spin–orbit coupling on its heavy atoms can change the masses markedly.", "The moments are held in their order, which a real crystal may have lost at 300 K. Another order, even of nearly the same energy, can halve or double a heavy mass.", "The remaining notes are on the crystal's structure and ground state.", "r²SCAN can choose the wrong magnetic order, or give one to a crystal that really has none."], "caution": "Some of these results are doubtful; see the notes after them.", "structure": {"cell": {"a": 6.392, "c": 9.265}, "sites": [["Cs", "4d", 0, 0.5, 0.25], ["Ag", "2a", 0, 0, 0], ["Hg", "2b", 0, 0, 0.5], ["F", "4e", 0, 0, 0.273], ["F", "8h", 0.2331, 0.2331, 0]], "relaxed_in": "r²SCAN", "starting_structure": "a calculated one from the Alexandria database"}, "values": {"electron_mass_mₑ": 3.8, "electron_masses_by_direction_mₑ": {"in the ab plane": 3.2, "along c": 5.8}, "electron_density_of_states_mass_mₑ": 5.1, "effective_density_of_conduction_states_at_300_K_per_cm3": 2.9e+20, "distance_to_the_next_conduction_band_of_its_spin_eV": 2.12, "hole_mass_mₑ": 2.0, "hole_masses_by_direction_mₑ": {"in the ab plane": 1.7, "along c": 3.0}, "hole_density_of_states_mass_mₑ": 3.6, "effective_density_of_valence_states_at_300_K_per_cm3": 1.7e+20, "distance_to_the_next_valence_band_of_its_spin_eV": 0.3}, "ground_state": {"method": "r²SCAN", "program": "dft", "energy_above_hull_meV_per_atom": 4, "magnetic_order": "antiferromagnetic"}, "notes_on_the_results": {"notes": ["The gap of these bands, 0.78 eV, is well under HSE06's, 2.24, so their edges may be other states than the real ones, or have other shapes.", "The magnetic cell is twice as large as the crystal's primitive cell. That folds the bands, so the next band can be the same one, brought from another wavevector.", "The remaining notes are on the crystal's structure and ground state.", "Without a U, the gap in r²SCAN of a compound with moments on an open d shell can be several times too narrow."], "on_the_method": {"known_error": "We have no test on magnets or on bands as narrow as its electrons', whose masses depend strongly on the functional, and whose real carriers often hop as small polarons."}}, "run_times": {"this_property": ["r²SCAN single point with band energies, 6 runs (20 atoms, 108 k-points, spin-polarised): from 10 s (bands at 1 k-point) to 92 s (bands at 320 k-points) on 16 vCPUs, summing to 3.6 min.", "BoltzTraP2, band interpolation and Boltzmann transport (20 atoms, 6 bands, 555 irreducible k-points): 6 s on 4 vCPUs (AMD EPYC).", "Together these used 57 vCPU-minutes."]}}